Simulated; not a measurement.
{"formula": "BaYCuCoO5", "space_group": "P4mm", "property": "altermagnetism and spin splitting", "method": {"name": "r²SCAN+U (U = 3 eV on Cu and 2.3 eV on Co)", "program": "dft", "known_error": "Its classing of a given order agreed with a second analysis for all 137 antiferromagnets in our tests, so it is as sure as the calculated order and structure."}, "notes": ["In the calculated order, spins are opposed in all of the Co–Cu pairs at 3.51 Å and in all of the Co–Co pairs at 3.87 Å. The real crystal's pattern can be another.", "The remaining notes are on the crystal's structure and ground state.", "In our tests on ten oxides and oxychlorides of divalent Cu, the gap in r²SCAN with a U missed measured ones by 0.4 eV on average, and was from 1.0 too narrow to 0.4 too wide.", "r²SCAN+U can choose the wrong magnetic order, or give one to a crystal that really has none.", "Where Cu is beyond divalent, the gap and the moments can be false: r²SCAN with a U gave both to LaCuO₃, whose films are paramagnetic metals (Wang et al., arXiv:2504.07369, 2025)."], "structure": {"cell": {"a": 3.869, "c": 7.636}, "sites": [["Ba", "1a", 0, 0, 0], ["Y", "1a", 0, 0, 0.4768], ["Cu", "1b", 0.5, 0.5, 0.2621], ["Co", "1b", 0.5, 0.5, 0.7216], ["O", "1b", 0.5, 0.5, 0.9545], ["O", "2c", 0.5, 0, 0.2834], ["O", "2c", 0.5, 0, 0.653]], "relaxed_in": "r²SCAN+U (U = 3 eV on Cu and 2.3 eV on Co)", "starting_structure": "a calculated one from the Alexandria database"}, "values": {"is_altermagnet": false, "largest_spin_moment_within_a_sphere_μB": 2.72}, "ground_state": {"method": "r²SCAN+U", "program": "dft", "energy_above_hull_meV_per_atom": 0, "magnetic_order": "antiferromagnetic"}, "notes_on_the_results": {"notes": ["It isn't an altermagnet, since a translation takes one spin's atoms to the other's, which makes the two spins' bands the same at every k-point. None of the orders that were searched is one."]}}